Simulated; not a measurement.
{"formula": "Nb4NiSi", "space_group": "P4/mcc", "property": "optical response and colour of a metal", "method": {"name": "r²SCAN", "program": "dft", "known_error": "In our tests on 21 metals, its reflectance near 633 nm missed the measured one by 4 percentage points in the median, but by 19 to 28 in copper, TiN and AuAl₂, and in an earlier test by 38 in VN."}, "notes": ["The spectrum is that of independent particles, without local fields or spin–orbit coupling. The free electrons' damping isn't calculated, but taken as 0.1 eV. The transitions between bands are smeared by 0.1 eV, and their lifetimes, which would smooth peaks and dips, are left out.", "A reflectance is a flat surface's at normal incidence, and the colour is that of its mirror reflection in daylight. They and ε are means over polarisations. The film is free-standing and has that mean ε, and the sunlight is AM1.5G. The sphere is far smaller than the wavelength, and a value for a range is a mean over photon energy. The dip is the lowest clear local minimum from 390 to 750 nm, and its place is only rough.", "The lowest plasmon is taken as the first energy at which ε₁ rises through zero with an ε₂ under 2, or under 5 if that zero is sharp. The strongest peak of energy loss can lie far higher. Over 8 eV ε₁ often grazes zero, so the plasmon can be many eV wide, and another zero could have counted. Its energy hasn't been tested against measurement.", "The remaining notes are on the crystal's structure and ground state.", "A real form can lie above another if it is made at high pressure or temperature. DFT can also misrank two forms, as r²SCAN puts rutile above anatase, and hcp Co above bcc."], "caution": "The crystal's structure or ground state is in some doubt; see the notes after the results.", "structure": {"cell": {"a": 6.218, "c": 4.947}, "sites": [["Nb", "8m", 0.155, 0.3364, 0], ["Ni", "2a", 0, 0, 0.25], ["Si", "2c", 0.5, 0.5, 0.25]], "relaxed_in": "r²SCAN", "starting_structure": "a calculated one from the Materials Project"}, "values": {"unscreened_plasma_energy_of_free_electrons_eV": 2.72, "least_unscreened_plasma_energy_over_polarisations_eV": 2.27, "polarisation_of_plasmon_and_onset": "along c", "lowest_plasmon_eV": 19.75, "interband_onset_eV": null, "reflectance_percent": {"450 nm": 54, "550 nm": 60, "633 nm": 59, "650 nm": 60}, "permittivity_at_633_nm": {"ε1": 1.2, "ε2": 29}, "dip_in_reflectance": {"wavelength_nm": 400, "reflectance_percent": 52}, "interband_ε2": {"0.5 eV": 72, "0.75 eV": 53, "1 eV": 48, "1.25 eV": 44, "1.5 eV": 38, "2 eV": 29, "3 eV": 18, "5 eV": 10}, "colour_CIELAB": {"L*": 82, "a*": -2, "b*": 5, "C*": 5}, "sunlight_absorbed_by_an_opaque_piece_percent": 39, "daylight_through_a_10_nm_film_percent": 15, "width_of_hyperbolic_range_eV": 0.0, "absorption_of_a_small_sphere_in_water_um2_per_um3": {"400 to 700 nm": 11, "700 to 1350 nm": 3.4}, "mean_interband_ε2_from_800_to_2500_nm": 49}, "ground_state": {"method": "r²SCAN", "program": "dft", "energy_above_hull_meV_per_atom": 50, "magnetic_order": "none"}, "notes_on_the_results": {"notes": ["The free electrons' plasma energy is 2.72 eV (2.3 across c and 3.4 along c). The plasmon is given for light polarised along c, where the crystal conducts best. That polarisation's ε₁ first rises through zero at 0.63 eV, but with an ε₂ of 53 that is too damped to count as a plasmon. The lowest zero that is sharp, or has little loss, is the plasmon at 19.75 eV.", "For light polarised along c, the ε₂ of the transitions between bands is already over 1 at 0.3 eV, the lowest energy that is looked at, so no onset is given. A clear window, in which it stays under 1 just above the plasmon, is looked for only where the plasmon lies under 5 eV.", "The absorption of a small sphere of it in water has no strong, clear peak between 0.5 and 5 eV, but rises to 51 μm² per μm³ by 5 eV. The sphere's plasmon needs ε₁ near −3.5 and a small ε₂.", "From 2.74 eV to 3.37 eV, ε₁ is negative for one polarisation and positive for another, and that is the widest of several such stretches. But to count as hyperbolic it has to be larger in size than ε₂ in both, and no such range is 0.05 eV wide. Within that stretch it comes nearest at 3.07 eV, where ε is 1.5 + 19i across c and −1.4 + 17i along c.", "The remaining notes are on the crystal's structure and ground state.", "The crystal lies 50 meV per atom above another structure of this formula, one from our own calculations in space group P4/nbm."]}, "run_times": {"this_property": ["r²SCAN single point with independent-particle optics (12 atoms, 300 k-points, 108 empty bands): 91 min on 4 vCPUs (Intel Xeon)."]}}